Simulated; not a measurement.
{"formula": "Ca2SnBi", "space_group": "P4/mmm", "property": "Bader charges", "method": {"name": "r²SCAN+rVV10, with Bader's analysis of the density", "program": "our DFT code", "known_error": "In our tests on over 100 crystals, our DFT code's and VASP's mean charges of an element differed by 0.01 e in the median, and by about 0.3 e at most, in perchlorates, where our DFT code's match a calculation with all the electrons."}, "notes": ["A Bader charge is not an oxidation state: in a salt it's usually smaller, and in an alloy it also counts how the atoms share the space.", "Our own script averages the atoms' charges, and gives any maximum of the density on a bond between two like atoms of a non-metal or metalloid to those atoms.", "Electrons between the atoms, as in an electride, count as an atom's unless the density has a maximum there.", "The values leave out spin–orbit coupling."], "values": {"mean_charges_e": {"Ca": 1.34, "Sn": -1.34, "Bi": -1.34}, "mean_basin_volumes_Å3": {"Ca": 15.4, "Sn": 41.5, "Bi": 43.3}}, "structure": {"cell": {"a": 5.113, "c": 4.421}, "sites": [["Ca", "2e", 0, 0.5, 0.5], ["Sn", "1a", 0, 0, 0], ["Bi", "1c", 0.5, 0.5, 0]], "relaxed_in": "r²SCAN+rVV10", "starting_structure": "a calculated one from the Alexandria database"}, "ground_state": {"method": "r²SCAN+rVV10", "program": "our DFT code", "energy_above_hull_meV_per_atom": 100, "magnetic_order": "none"}, "run_times": {"this_property": ["Our DFT code, r²SCAN+rVV10 single point with Bader charges (4 atoms, 1,782 k-points): 32 s on 4 vCPUs (Intel Xeon)."]}}